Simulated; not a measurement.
{"formula": "La3Co2Zn2", "space_group": "C2/m", "property": "surface energy and work function", "of": {"face": "(1 0 0)", "terminations": ["half a plane of La, with half a plane of Co at 0.15 Å and Co at 1.15 Å beneath it as cut", "half a plane of Co, with half a plane of La at 0.15 Å and Zn at 1.84 Å beneath it as cut"]}, "method": {"name": "r²SCAN on a slab", "program": "dft", "known_error": "In our r²SCAN tests on four faces of Fe and Ni, work functions were 0.25 to 1.0 eV too low, and Fe's mean surface energy matched measurement; other magnets' are untested."}, "notes": ["The slab was started in the crystal's magnetic order, and no other was tried at the face.", "The surface stress is rough: in our test on one face of a metal, it went from 0.8 to 1.9 N/m with the mesh and the thickness.", "The moments are sizes, for each element's outermost atoms, however deep those lie. Each is within a sphere whose radius is about 0.4 of its atom's shortest bond, so a change in that bond at the face changes the value by that alone.", "The cut isn't flat, but goes round some atoms.", "The cut breaks 13.8 La–La (3.97 to 4.03 Å), 10.7 La–Co (2.94 to 3.22 Å), 10.7 La–Zn (3.11 to 3.31 Å), 3.1 Co–Co (2.25 Å) and 1.5 Co–Zn (2.61 Å) bonds per nm², for the two new faces together.", "The slab's two sides differ, so its energy and stress are their means, and any pair of numbers is in the order of the terminations.", "The slab is bare and stoichiometric. A learned potential (PET-OMat) chose its cut and starting positions, from which r²SCAN relaxed it, with its middle held. A reconstruction may have been missed, and no other thickness was tried.", "The remaining notes are on the crystal's structure and ground state.", "r²SCAN puts the magnetic metals Cr, Fe and Co too low in energy beside many of their compounds, so one that has been made can seem unstable, most of all where that element is among its competing phases.", "r²SCAN can give a metal moments that are too large, or that the real one lacks, and can choose the wrong order."], "values": {"mean_surface_energy_J_per_m2": 1.13, "work_function_eV": [2.85, 3.12], "mean_tensile_surface_stress_averaged_over_directions_N_per_m": 1.0, "outer_atoms_move_out_from_slab_middle_A": [{"La": 0.05}, {"Co": -0.36}], "moment_within_spheres_of_topmost_atoms_μB": [{"Co": 1.39}, {"Co": 0.68}], "their_moment_within_spheres_in_the_crystal_μB": [{"Co": 1.51}, {"Co": 1.51}]}, "structure": {"cell": {"a": 11.281, "b": 3.952, "c": 8.273, "beta": 114.05}, "sites": [["La", "2a", 0, 0, 0], ["La", "4i", 0.1866, 0, 0.6622], ["Co", "4i", 0.2988, 0, 0.0515], ["Zn", "4i", 0.4778, 0, 0.6759]], "relaxed_in": "r²SCAN", "starting_structure": "a calculated one from the Alexandria database", "slab": {"atoms": 28, "thickness_A": 10.3, "surface_cell": {"a": 3.95, "b": 16.55, "gamma": 90.0}}}, "ground_state": {"method": "r²SCAN", "program": "dft", "energy_above_hull_meV_per_atom": 45, "magnetic_order": "antiferromagnetic"}, "notes_on_the_results": {"notes": ["Another cut of this face gives 1.04 J/m², as the mean of its two sides."]}, "run_times": {"this_property": ["The learned potential PET-OMat, first guess at the structure, which DFT may not use (14 atoms): 17 s on 4 vCPUs (Intel Xeon).", "The learned potential PET-OMat, screening and relaxations of candidate slabs, 3 runs (at most 96 atoms): from 42 s (1 face) to 4.2 min (13 faces) on 16 vCPUs, summing to 5.8 min.", "r²SCAN relaxation in a fixed cell, 5 runs (spin-polarised, cell with vacuum): from 82 s (14 atoms, 50 k-points, 5 steps) to 7.4 min (28 atoms, 30 k-points, 8 steps) on 16 vCPUs, summing to 20 min.", "r²SCAN single point, 9 runs (spin-polarised): from 85 s (14 atoms, 672 k-points) to 12 min (28 atoms, 56 k-points, cell with vacuum) on 16 vCPUs, summing to 32 min.", "Together these used 16 vCPU-hours.", "These runs were for 5 cuts of its faces together."]}}